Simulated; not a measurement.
{"formula": "CsRbFeI4", "space_group": "P-1", "property": "relaxed structure and formation energy", "method": {"name": "r²SCAN+U+rVV10 (U = 2.5 eV on Fe)", "program": "our DFT code", "known_error": "On oxides and halides with a U in our tests, it missed measured formation enthalpies by 0.03 eV per atom and volumes by 2% on average. Its competing phases and elements may have used any of our builds. Put on one zero, their energies agreed within 0.13 meV per atom in nine of ten, but about one magnetic run in fifty ended in another state."}, "notes": ["A learned potential took the relaxation's first steps, and DFT finished it. No distortion of lower symmetry was looked for, except any that an order of spins or orbitals brings, so the crystal may be unstable against one.", "The values with spin–orbit coupling rest on a further run, with no atom moved and the spins started along c. All the others leave it out. In our tests on six compounds, our DFT code and VASP differed by 0.01 eV per atom on average in the coupling's effect on the formation energy.", "The hull is built from a list of measured and predicted phases of these elements, in the same method. Most of those were relaxed by a learned potential and then loosely by DFT, which in a few left the potential's cell as it was.", "The energies of the metals with a U, and of O₂, F₂ and Cl₂, each have a shift that is fitted to measured formation enthalpies.", "A label such as I1 counts that element's sites, in the structure's order.", "The formation energy is relative to bcc Cs, bcc Rb, Fe's fitted energy and solid I₂.", "Our list of phases has no other structure of this formula, so none was compared.", "Its gap is called direct or indirect in the zone of the magnetic cell, which is twice as large as the crystal's primitive cell and folds its bands.", "In our tests on five chlorides and bromides, the gap in r²SCAN with a U was up to 1.5 eV too narrow.", "r²SCAN+U+rVV10 can choose the wrong magnetic order, or give one to a crystal that really has none.", "With a U, an order of the d orbitals can distort a crystal far more than it really does."], "caution": "Some of these results are doubtful; see the notes after them.", "structure": {"cell": {"a": 7.412, "b": 8.184, "c": 10.707, "alpha": 89.83, "beta": 71.55, "gamma": 89.06}, "sites": [["Cs", "2i", 0.2139, 0.2528, 0.0877], ["Rb", "2i", 0.3407, 0.7619, 0.4635], ["Fe", "2i", 0.1007, 0.2506, 0.7116], ["I", "2i", 0.1803, 0.2436, 0.4506], ["I", "2i", 0.2603, 0.7482, 0.1428], ["I", "2i", 0.2683, 0.9897, 0.7765], ["I", "2i", 0.2751, 0.5087, 0.7641]], "relaxed_in": "r²SCAN+U+rVV10 (U = 2.5 eV on Fe)", "before_relaxation": {"source": "a calculated one from the Alexandria database", "space_group": "P2_1/m", "cell": {"a": 7.958, "b": 8.355, "c": 10.832, "beta": 109.41}, "sites": [["Cs", "2e", 0.2071, 0.25, 0.4175], ["Rb", "2e", 0.2898, 0.25, 0.9582], ["Fe", "2e", 0.6969, 0.25, 0.7935], ["I", "2e", 0.8693, 0.25, 0.0471], ["I", "2e", 0.9049, 0.25, 0.6486], ["I", "4f", 0.4846, 0.5006, 0.7369]]}}, "values": {"formation_energy_eV_per_atom": -1.207, "energy_above_hull_meV_per_atom": 0, "band_gap_eV": 2.65, "gap_is_direct": true, "least_direct_gap_eV": 2.65, "density_g_per_cm3": 4.21, "volume_Å3_per_atom": 44.0, "magnetic_order": "antiferromagnetic", "kind_of_order_is_decided_in_this_method": true, "net_moment_μB_per_formula_unit": 0.0, "formation_energy_with_spin_orbit_eV_per_atom": -1.192, "band_gap_with_spin_orbit_eV": 2.57, "dimensions_of_bonding": 3, "is_polar": false, "nearest_neighbours_Å": {"Fe–I": 2.64, "Rb–I": 3.67, "Cs–I": 3.81}, "neighbours": {"Cs": "8 I at 3.81 to 4.19 Å [3 more I at 4.89 to 4.97 Å]", "Rb": "9 I at 3.67 to 4.44 Å and 2 Fe at 3.97 and 4.26 Å", "Fe": "4 I (1 at 2.64, 2 at 2.65 and 1 at 2.67 Å) [FeI₄ tetrahedron, angles 106 to 118°]", "I1": "1 Fe at 2.67 Å, 4 Rb at 3.68 to 4.44 Å and 1 Cs at 3.81 Å", "I2": "1 Fe at 2.64 Å, 1 Rb at 3.67 Å and 3 Cs (1 at 3.90, 1 at 4.13 and 1 at 4.19 Å)", "I3 and I4": "1 Fe at 2.65 Å, 2 Rb at 3.72 to 3.82 Å and 2 Cs at 3.88 to 3.97 Å"}, "lowest_mixture_of_other_formulas": [{"formula": "CsFeI3", "space_group": "P6_3/mmc", "share_of_atoms": 0.714, "formation_energy_eV_per_atom": -1.002, "structure_is_by_analogy": true}, {"formula": "RbI", "space_group": "Fm-3m", "share_of_atoms": 0.286, "formation_energy_eV_per_atom": -1.71, "structure_is_from": "the Materials Project"}], "energy_above_that_mixture_meV_per_atom": -3}, "notes_on_the_results": {"notes": ["The crystal's relaxation began in space group P2_1/m with 14 atoms in the primitive cell, and didn't keep that symmetry.", "Occupations of the d shells' natural orbitals, out of 1 for each spin, with U = 2.5 eV on Fe: Fe, majority 1.00 × 5 and minority 0.99, 0.12, 0.11, 0.07, 0.05.", "The electrons with a U may settle in several states, and this is the lowest that a search found in this cell. The orbitals with a U have less symmetry than the starting structure, and the atoms were free to follow."]}, "run_times": {"relaxation_and_ground_state": ["The learned potential PET-OMat, first guess at the structure, which DFT may not use (14 atoms): 23 s on 4 vCPUs (AMD EPYC).", "Our DFT code, r²SCAN+U+rVV10 single point, 36 runs (spin-polarised): from 9 s (14 atoms, 24 k-points, light settings) to 59 s (28 atoms, 24 k-points, light settings) on 16 vCPUs, summing to 15 min.", "Our DFT code, r²SCAN+U+rVV10 single point (14 atoms, 18 k-points, light settings): 31 s on 4 vCPUs (Intel Xeon).", "Our DFT code, r²SCAN+U+rVV10 search for the lowest filling of the orbitals, 2 runs (14 atoms, spin-polarised, light settings): 5.1 min (8 k-points) and 9.7 min (6 k-points) on 4 vCPUs (Intel Xeon).", "Our DFT code, r²SCAN+U+rVV10 search for the lowest filling of the orbitals (28 atoms, 4 k-points, spin-polarised, light settings): 96 s on 16 vCPUs (Intel Xeon).", "Our DFT code, r²SCAN+U+rVV10 relaxation, 7 runs (spin-polarised): from 20 s (14 atoms, 18 k-points, 3 steps) to 2.5 min (14 atoms, 90 k-points, 2 steps) on 16 vCPUs, summing to 9.7 min.", "Our DFT code, r²SCAN+U+rVV10 single point with band energies, 3 runs (28 atoms, spin-polarised): from 72 s (8 k-points, bands at 13 k-points) to 4.2 min (45 k-points, bands at 50 k-points) on 16 vCPUs (Intel Xeon), summing to 7.2 min.", "Our DFT code, r²SCAN+U+rVV10+SOC single point with band energies (28 atoms, 8 k-points, bands at 13 k-points): 2.6 min on 16 vCPUs (Intel Xeon).", "Together these used 11 vCPU-hours."]}}